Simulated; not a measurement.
{"formula": "Zr8Co2C", "space_group": "C2/m", "property": "relaxed structure and formation energy", "method": {"name": "r²SCAN", "program": "dft", "known_error": "On alloys and other crystals with few anions or none in our tests, it missed measured formation enthalpies by 0.05 eV per atom and volumes by 1.5% on average."}, "notes": ["A learned potential took the relaxation's first steps, and DFT finished it. No distortion of lower symmetry was looked for, except any that an order of spins or orbitals brings, so the crystal may be unstable against one.", "The hull is built from a list of measured and predicted phases of these elements, in the same method. Most of those were relaxed by a learned potential and then loosely by DFT, which in a few left the potential's cell as it was.", "In our tests the cohesive energies of 22 transition metals missed by 0.4 eV per atom on average, and a compound carries its elements' errors in proportion.", "The states at the Fermi level are averaged over about 0.1 eV.", "A label such as Zr1 counts that element's sites, in the structure's order.", "Our list of phases has no other structure of this formula, so none was compared.", "r²SCAN puts the magnetic metals Cr, Fe and Co too low in energy beside many of their compounds, so one that has been made can seem unstable, most of all where that element is among its competing phases. In our tests, the formation energies of CoSb, Co₂P, Zr₂Co, HfCo₂, FeGe, FeSi and Cr₃Si lay about 0.1 to 0.2 eV per atom above measured ones, but those of Pt's alloys with Cr or Fe (CrPt₃, FePt, FePt₃ and Fe₃Pt) lay about as far below."], "values": {"formation_energy_eV_per_atom": -0.267, "energy_above_hull_meV_per_atom": 50, "cohesive_energy_eV_per_atom": 5.96, "band_gap_eV": 0.0, "states_at_fermi_level_per_eV_per_atom": 0.93, "unenhanced_sommerfeld_coefficient_mJ_per_K2_per_mol_of_atoms": 2.2, "density_g_per_cm3": 6.78, "volume_Å3_per_atom": 19.15, "magnetic_order": "none", "dimensions_of_bonding": 3, "is_polar": false, "nearest_neighbours_Å": {"Zr–C": 2.27, "Zr–Co": 2.57}, "neighbours": {"Zr1": "2 Co at 2.59 Å (80° apart) and 11 Zr at 3.00 to 3.54 Å", "Zr2": "1 C at 2.40 Å, 2 Co at 2.60 Å and 12 Zr at 3.29 to 3.67 Å [1 more Co at 3.40 Å]", "Zr3": "2 Co at 2.57 Å (80° apart) and 11 Zr at 3.12 to 3.55 Å [1 more Co at 3.35 Å]", "Zr4": "2 C at 2.27 Å (94° apart), 12 Zr at 3.12 to 3.34 Å and 1 Co at 3.15 Å", "Co": "7 Zr (6 at 2.57 to 2.60 and 1 at 3.15 Å)", "C": "6 Zr (4 at 2.27 and 2 at 2.40 Å) [CZr₆ octahedron, angles 86 to 94°]"}, "shortest_distances_of_other_pairs_Å": {"Co–Co": 3.31}, "lowest_mixture_of_other_formulas": [{"formula": "ZrCo", "space_group": "Pm-3m", "share_of_atoms": 0.364, "formation_energy_eV_per_atom": -0.318, "structure_is_from": "the Materials Project"}, {"formula": "Zr", "share_of_atoms": 0.364}, {"formula": "Zr2C", "space_group": "Fd-3m", "share_of_atoms": 0.273, "formation_energy_eV_per_atom": -0.741, "structure_is_by_analogy": true}], "energy_above_that_mixture_meV_per_atom": 50}, "structure": {"cell": {"a": 16.115, "b": 3.313, "c": 7.923, "beta": 95.34}, "sites": [["Zr", "4i", 0.0926, 0, 0.542], ["Zr", "4i", 0.1479, 0, 0.9855], ["Zr", "4i", 0.2873, 0, 0.6648], ["Zr", "4i", 0.4852, 0, 0.8028], ["Co", "4i", 0.3243, 0, 0.2562], ["C", "2a", 0, 0, 0]], "relaxed_in": "r²SCAN", "before_relaxation": {"source": "a calculated one from the Alexandria database", "space_group": "C2/m", "cell": {"a": 16.171, "b": 3.335, "c": 7.917, "beta": 95.37}, "sites": [["Zr", "4i", 0.0924, 0, 0.54], ["Zr", "4i", 0.1474, 0, 0.9878], ["Zr", "4i", 0.2881, 0, 0.6642], ["Zr", "4i", 0.4856, 0, 0.8017], ["Co", "4i", 0.3241, 0, 0.2568], ["C", "2a", 0, 0, 0]]}}, "notes_on_the_results": {"notes": ["The formation energy is relative to ω-Zr (lower in r²SCAN than its usual form), ferromagnetic fcc Co (lower in r²SCAN than its usual form) and graphite.", "The relaxed crystal is itself among the listed phases, one from Alexandria.", "No lower state came from starting with parallel or opposed spins."]}, "run_times": {"relaxation_and_ground_state": ["The learned potential PET-OMat, first guess at the structure, which DFT may not use (11 atoms): 9 s on 4 vCPUs (AMD EPYC).", "r²SCAN single point, 2 runs (11 atoms): 40 s (240 k-points, light settings) and 84 s (60 k-points, spin-polarised) on 4 vCPUs.", "r²SCAN single point, 11 runs: from 16 s (11 atoms, 288 k-points, light settings) to 5.1 min (22 atoms, 144 k-points, spin-polarised, light settings) on 16 vCPUs, summing to 21 min.", "r²SCAN relaxation (11 atoms, 192 k-points, 8 steps): 72 s on 16 vCPUs (Intel Xeon).", "r²SCAN single point with band energies (11 atoms, 240 k-points, bands at 264 k-points): 29 s on 16 vCPUs (AMD EPYC).", "Together these used 6.2 vCPU-hours."]}}